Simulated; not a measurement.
{"formula": "Ca2BeSi2O7", "space_group": "P-42_1m", "property": "orbital make-up of the electronic states", "method": {"name": "r²SCAN, with Löwdin's projections of the states", "program": "our DFT code", "known_error": "In our tests on 61 crystals, our DFT code and VASP agreed within 0.05 eV on a centre and 1 point on a share nine times in ten, but another choice of orbitals often changes a share by 10 to 60% of itself, and typically moves a centre by 0.1 eV, or by 0.3 for an early metal's d and 0.7 for a metal's p."}, "notes": ["Our DFT code projects the states on free atoms' orbitals, made orthogonal by Löwdin's method, and our own script averages over energy, so counts and shares are approximate.", "A shell's centre is the mean energy of the middle 80% of its filled states, over all its element's atoms, and its marks are the means around their 10% and 90% points. Its count includes its share of the bonds, so a formally empty shell has one too.", "What a shell has below the lowest energy that is counted, as in the 2s bands of N, O and F, is left out, so its count can be short.", "Energies are from the valence-band top, and states are counted down to −12 eV. A shell may have gaps between its marks, so its centre is a mean and needn't be a level. Weight in a distant band can pull a mark far out, and the centre too.", "The shares of the highest filled and the lowest empty state are means over any states that are degenerate with them. Those within 0.3 eV can differ, since a flatter band nearby can outweigh that state.", "The empty d shell of Ca is projected on for the shares, and not for the counts.", "The d shell of Ca is wide enough to take in part of the neighbours' states, so its weight in the filled states can be too high.", "The remaining notes are on the crystal's structure and ground state.", "The gap in r²SCAN is typically 20 to 30% too narrow, by our tests."], "caution": "Some of these results are doubtful; see the notes after them.", "values": {"filled_shells": {"Si 3p": {"electrons_per_atom": 0.9, "centre_eV": -3.83, "lower_mark_eV": -6.0, "upper_mark_eV": -1.8}, "O 2p": {"electrons_per_atom": 5.2, "centre_eV": -2.21, "lower_mark_eV": -5.0, "upper_mark_eV": -0.5}}, "shares_within_0.3_eV_of_the_valence_band_top_percent": {"O 2p": 96, "Ca 3d": 2, "the rest": 2}, "shares_within_0.3_eV_of_the_conduction_band_bottom_percent": {"Ca 3d": 15, "O 2p": 6, "Si 3p": 2, "the rest": 77}, "shares_of_the_highest_filled_state_percent": {"O 2p": 97, "Ca 3d": 1, "the rest": 1}, "shares_of_the_lowest_empty_state_percent": {"Ca 3d": 13, "O 2p": 4, "Si 3p": 2, "the rest": 82}}, "structure": {"cell": {"a": 7.411, "c": 4.984}, "sites": [["Ca", "4e", 0.164, 0.664, 0.4872], ["Be", "2a", 0, 0, 0], ["Si", "4e", 0.3526, 0.8526, 0.0397], ["O", "2c", 0, 0.5, 0.8338], ["O", "4e", 0.3598, 0.8598, 0.7185], ["O", "8f", 0.0863, 0.1647, 0.8185]], "relaxed_in": "r²SCAN", "starting_structure": "a measured one from the Crystallography Open Database"}, "ground_state": {"method": "r²SCAN", "program": "our DFT code", "energy_above_hull_meV_per_atom": 0, "magnetic_order": "none"}, "notes_on_the_results": {"notes": ["The rest of the states lies in shells that aren't named, such as most elements' outer s, or in no orbital, as between the atoms. At the conduction-band bottom it is so large that the named shells are a poor description. Most metals' empty p shells aren't projected on, so their neighbours' counts and shares take in part of that weight."]}, "run_times": {"this_property": ["Our DFT code, r²SCAN single point with density of states, 2 runs (24 atoms, 80 k-points, 704-point k-mesh for the density of states): 34 to 35 s each on 16 vCPUs (AMD EPYC).", "Of these, the runs added for the analysis of the shells (methods run: r²SCAN) used 9.3 vCPU-minutes.", "Of these, the runs added for the analysis of the band edges (methods run: r²SCAN) used 9.1 vCPU-minutes.", "A calculation may also rest on runs that weren't added for it."]}}